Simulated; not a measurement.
{"formula": "Cu2CoGa", "space_group": "F-43m", "property": "optical response and colour of a metal", "method": {"name": "r²SCAN", "program": "dft", "known_error": "In our tests on 21 metals, its reflectance near 633 nm missed the measured one by 4 percentage points in the median, but by 19 to 28 in copper, TiN and AuAl₂, and in an earlier test by 38 in VN."}, "notes": ["The spectrum is that of independent particles, without local fields or spin–orbit coupling. The free electrons' damping isn't calculated, but taken as 0.1 eV. The transitions between bands are smeared by 0.1 eV, and their lifetimes, which would smooth peaks and dips, are left out.", "A reflectance is a flat surface's at normal incidence, and the colour is that of its mirror reflection in daylight. They and ε are means over polarisations. The film is free-standing and has that mean ε, and the sunlight is AM1.5G. The sphere is far smaller than the wavelength, and a value for a range is a mean over photon energy.", "The lowest plasmon is taken as the first energy at which ε₁ rises through zero with an ε₂ under 2, or under 5 if that zero is sharp. The strongest peak of energy loss can lie far higher. Over 8 eV ε₁ often grazes zero, so the plasmon can be many eV wide, and another zero could have counted. Its energy hasn't been tested against measurement.", "The remaining notes are on the crystal's structure and ground state.", "r²SCAN puts the magnetic metals Cr, Fe and Co too low in energy beside many of their compounds, so one that has been made can seem unstable, most of all where that element is among its competing phases.", "r²SCAN can give a metal moments that are too large, or that the real one lacks, and can choose the wrong order."], "caution": "Some of these results are doubtful; see the notes after them.", "structure": {"cell": {"a": 5.765}, "sites": [["Cu", "4a", 0, 0, 0], ["Cu", "4c", 0.25, 0.25, 0.25], ["Co", "4b", 0.5, 0.5, 0.5], ["Ga", "4d", 0.75, 0.75, 0.75]], "relaxed_in": "r²SCAN", "starting_structure": "a calculated one from the Open Quantum Materials Database"}, "values": {"unscreened_plasma_energy_of_free_electrons_eV": 5.31, "polarisation_of_plasmon_and_onset": "in the direction in which the crystal conducts best", "lowest_plasmon_eV": 14.86, "interband_onset_eV": null, "reflectance_percent": {"450 nm": 59, "550 nm": 60, "633 nm": 69, "650 nm": 70}, "permittivity_at_633_nm": {"ε1": -13, "ε2": 20}, "interband_ε2": {"0.5 eV": 34, "0.75 eV": 24, "1 eV": 30, "1.25 eV": 34, "1.5 eV": 32, "2 eV": 19, "3 eV": 7.2, "5 eV": 8.9}, "plasmonic_quality_−ε1/ε2_at_633_nm": 0.66, "colour_CIELAB": {"L*": 83, "a*": 5, "b*": 4, "C*": 6}, "sunlight_absorbed_by_an_opaque_piece_percent": 36, "daylight_through_a_10_nm_film_percent": 27, "width_of_hyperbolic_range_eV": null, "absorption_of_a_small_sphere_in_water_um2_per_um3": {"400 to 700 nm": 21, "700 to 1350 nm": 4.2}, "mean_interband_ε2_from_800_to_2500_nm": 30}, "ground_state": {"method": "r²SCAN", "program": "dft", "energy_above_hull_meV_per_atom": 61, "magnetic_order": "antiferromagnetic"}, "notes_on_the_results": {"notes": ["The free electrons' plasma energy is 5.31 eV (5.8 at 4° from a, 5.8 nearly perpendicular to the ac plane and 4.2 along c). The plasmon is given for light polarised in the direction in which the crystal conducts best. That polarisation's ε₁ first rises through zero at 3.35 eV, but with an ε₂ of 7.1 that is too damped to count as a plasmon. The lowest zero that is sharp, or has little loss, is the plasmon at 14.86 eV.", "Up to 8 eV, the mean ε₂ of the transitions between bands has local peaks of 35 at 1.2 eV and 9.4 at 4.1 eV. For light polarised in the direction in which the crystal conducts best, the ε₂ of the transitions between bands is already over 1 at 0.3 eV, the lowest energy that is looked at, so no onset is given. A clear window, in which it stays under 1 just above the plasmon, is looked for only where the plasmon lies under 5 eV.", "At 633 nm, depending on the polarisation, the reflectance runs from 67 to 72%, a contrast of 5 points.", "Between 0.5 and 5 eV, a small sphere of it in water absorbs with its most prominent peak at 3.17 eV, where its cross-section for each volume is 48 μm² per μm³ and ε is −2.5 + 5.4i for the polarisation that absorbs most. The sphere's plasmon needs ε₁ near −3.5 and a small ε₂.", "From 0.88 eV to 1.72 eV, ε₁ is negative for one polarisation and positive for another, and that is the widest of several such stretches. But to count as hyperbolic it has to be larger in size than ε₂ in both, and no such range is 0.05 eV wide. Within that stretch it comes nearest at 1.14 eV, where ε is −7.5 + 37i along b and 7.1 + 36i along c.", "r²SCAN puts the filled d bands of Cu too high, so any transitions from them begin too low, in a true metal by some tenths of an eV. These are the figures of the magnetic order that is given, and can change much with that order. The plasma energy and colour can be far off if the moments are false. Its magnetic order, with its orbitals, has less symmetry than the structure, and so adds to any difference between polarisations. Domains, or warmth, would average that part out.", "The order of its spins splits polarisations that the structure makes alike, so its contrast between polarisations and any hyperbolic range may owe something to that order, and aren't given as values."]}, "run_times": {"this_property": ["r²SCAN single point with independent-particle optics (8 atoms, 864 k-points, 112 bands, k·p interpolation between the k-points, spin-polarised): 7.7 min on 4 vCPUs (Intel Xeon)."]}}